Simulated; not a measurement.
{"formula": "Ta5B2P", "space_group": "I4/mcm", "property": "plasma frequency and Fermi velocity", "method": {"name": "r²SCAN", "program": "The DFT code and BoltzTraP2 26.3.1", "known_error": "In our tests on 28 metals, its plasma frequencies missed the measured ones by 13% in the median and were mostly too high, most of all in the magnets Fe and FeSn, at 1.7 and 2.6 times the measured."}, "notes": ["BoltzTraP2 interpolated the bands from 1590 irreducible k-points. The sums over the Fermi surface are at 300 K, without spin–orbit coupling. The plasma frequency is Drude's, unscreened. All electrons are taken to have one mean free path λ, which isn't calculated. Correlations that make electrons heavier are left out."], "values": {"plasma_frequency_eV": 3.48, "rms_fermi_velocity_1e5_m_per_s": 5.99, "resistivity_times_mean_free_path_1e-16_ohm_m2": 25.8, "lowest_plasma_frequency_eV": 3.44, "highest_plasma_frequency_eV": 3.58, "resistivity_times_mean_free_path_along_best_axis_1e-16_ohm_m2": 23.6, "resistivity_times_mean_free_path_along_worst_axis_1e-16_ohm_m2": 27.1}, "structure": {"cell": {"a": 6.167, "c": 11.47}, "sites": [["Ta", "4c", 0, 0, 0], ["Ta", "16l", 0.1669, 0.6669, 0.1411], ["B", "8h", 0.3827, 0.8827, 0], ["P", "4a", 0, 0, 0.25]], "relaxed_in": "r²SCAN", "starting_structure": "a calculated one from the Alexandria database"}, "ground_state": {"method": "r²SCAN", "program": "dft", "energy_above_hull_meV_per_atom": 0, "magnetic_order": "none"}, "notes_on_the_results": {"notes": ["The plasma frequency is 3.44 eV in the ab plane and 3.58 along c, with a root mean square of 3.48. On their own k-mesh, these sums have 0.18 states per eV and atom at the Fermi level.", "The resistivity times λ is 27.1 × 10⁻¹⁶ Ω m² in the ab plane and 23.6 along c, with a harmonic mean of 25.8."]}, "run_times": {"this_property": ["r²SCAN single point with band energies, 10 runs (16 atoms, 200 k-points): from 5 s (bands at 100 k-points) to 29 s (bands at 795 k-points) on 16 vCPUs (AMD EPYC), summing to 3.5 min.", "BoltzTraP2, band interpolation and Boltzmann transport, 5 runs (16 atoms, 9 bands): from 6 s (46 irreducible k-points) to 17 s (1,590 irreducible k-points) on 4 vCPUs (AMD EPYC), summing to 43 s.", "Together these used 59 vCPU-minutes."]}}